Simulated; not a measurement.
{"formula": "YSb5O12", "space_group": "R-3m", "property": "lattice thermal conductivity", "of": {"temperature_K": 600}, "method": {"name": "the phonons' Boltzmann equation with three-phonon, four-phonon and isotope scattering, and wave-like tunnelling between branches, on forces from r²SCAN", "program": "The DFT code, phono3py 4.13 and FourPhonon 1.3, with our own scripts for the force constants", "known_error": "In our tests near 300 K, some in PBEsol, crystals that were too anharmonic for this method or had imaginary modes came out at 0.3 to 4 times the measured value."}, "notes": ["The crystal is taken as perfectly ordered, and any mixing of its elements on one kind of site, as in a solid solution, would usually lower the conductivity, and greatly if their masses differ widely.", "Wavevectors q are in the reciprocal axes of the conventional cell.", "The values leave out spin–orbit coupling.", "The remaining notes are on the crystal's structure and ground state.", "The gap in r²SCAN is typically 20 to 30% too narrow, by our tests."], "caution": "Some of these results are doubtful; see the notes after them.", "values": {"conductivity_W_per_m_K": null}, "structure": {"cell": {"a": 7.274, "c": 15.963}, "sites": [["Y", "3a", 0, 0, 0], ["Sb", "6c", 0, 0, 0.3539], ["Sb", "9d", 0.5, 0, 0.5], ["O", "18h", 0.1236, 0.8764, 0.1305], ["O", "18h", 0.1323, 0.8677, 0.7131]], "relaxed_in": "r²SCAN", "starting_structure": "a guess, made by putting other elements into another crystal's structure, and relaxing or resizing it with learned potentials"}, "ground_state": {"method": "r²SCAN", "program": "dft", "energy_above_hull_meV_per_atom": 39, "magnetic_order": "none"}, "notes_on_the_results": {"notes": ["The conductivity isn't settled, since at 600 K the calculated widths of its phonons are on average 15.8% of their frequencies, counting none as over 100%, and we trust this perturbation theory only up to 8%. Without four-phonon scattering, whose calculated rates are unsure once they are so high, the mean width would be 10.1%. The fitted force constants give no imaginary phonon.", "The solution itself came to 1.01 W/(m K), as a mean over directions. That and the figures below may be far off, and count as no values. In our tests, crystals that were too anharmonic mostly came out at 0.4 to 0.9 times their measured conductivities, but CuI at 4 times. The force constants were fitted to the forces in 78 randomly displaced supercells, with Born charges found by perturbation theory with r²SCAN.", "By direction, the solution came to 1.09 W/(m K) in the plane of a and b, and 0.85 along c.", "The heat capacity is 2.81 MJ/(m³ K). In displacements as large as classical thermal motion's, the cubic forces are 20% of the harmonic ones. The strongest bonds set that figure, which says little of a loosely held atom. Over all the modes, most of which carry little heat, the phonons' widths are on average 15.8% of their frequencies, and would be 10.1% without four-phonon scattering. Four-phonon collisions make 23% of the scattering of those that carry the heat.", "Half of the heat is carried by phonons below 222 cm⁻¹, and nine tenths below 708, in a spectrum that reaches 836 and whose widest gap runs from 545 to 605. Half is carried by free paths of over 0.43 nm, in modes that hold 7.9% of the heat capacity. Half is carried by phonons that are faster than 1.9 km/s, and half by those that live longer than 0.24 ps. These medians follow whichever modes still carry the heat, so more scattering can raise them.", "By frequency, in steps of 100 cm⁻¹ from zero, the shares of the heat are 35, 12, 10, 7, 11, 2, 12 and 10%, with 1% above 800. By branch, counted from the lowest at each wavevector, the first 6 carry 11, 10, 5, 2, 3 and 4%, and the other 48 together 63%.", "These are the 8 modes with the largest shares of the heat on this mesh of 441 wavevectors, each with its number of equivalent wavevectors, its frequency, speed and lifetime, and their joint share: branch 1 at q = (1/7, 0, 1/3), ×6, 32 cm⁻¹, 2.9 km/s, 3.9 ps, 3.7%; branch 1 at q = (1/7, 0, 0), ×6, 21 cm⁻¹, 2.8 km/s, 2.5 ps, 2.5%; branch 2 at q = (0, 1/7, 1/3), ×6, 30 cm⁻¹, 2.7 km/s, 2.8 ps, 2.3%; branch 2 at q = (1/7, 0, 0), ×6, 25 cm⁻¹, 2.7 km/s, 2.0 ps, 1.9%; branch 1 at q = (0, 1/7, 1/3), ×6, 30 cm⁻¹, 2.6 km/s, 1.6 ps, 1.3%; branch 1 at q = (0, 0, 1/3), ×2, 19 cm⁻¹, 2.6 km/s, 3.1 ps, 1.0%; branch 2 at q = (0, 0, 1/3), ×2, 19 cm⁻¹, 2.6 km/s, 3.1 ps, 1.0%; branch 3 at q = (3/7, 1/7, 1/3), ×12, 71 cm⁻¹, 3.7 km/s, 0.35 ps, 0.8%. The modes nearest Γ also stand for the longer waves that the mesh misses, so their shares, and those of the lowest frequencies, depend on the mesh. The four-phonon rates are sampled at random, so the lifetime and share of a mode that is scattered mostly that way can be far off.", "It would be 27% higher without four-phonon scattering, the same with one isotope of each element, and the same by relaxation times. Tunnelling between modes gives 69% of it, or 0.70 W/(m K), which is left out of the shares of the heat above. In grains of 100 nm, whose walls scatter every phonon, it is 1.00 W/(m K), or 99% as much. That includes 0.70 W/(m K) of tunnelling, which was calculated again with the walls' scattering added to the modes' widths. Of the heat in those grains, tunnelling aside, half is carried below 232 cm⁻¹ and nine tenths below 709, and the lowest three branches carry 26%. With tunnelling, the conductivity within such a grain is 1.08 W/(m K) along a, 1.08 along b and 0.84 along c. Tunnelling isn't calculated again for the mean values without four-phonon scattering and with one isotope of each element, but is held at 0.70 W/(m K).", "By the fitted force constants, the lowest optical mode at Γ is 40 cm⁻¹, moving the atoms mostly perpendicular to c, with 84% of its kinetic energy on Y and 13% on Sb; and the lowest mode of the waves that double the cell, at q = (1/2, 0, 1/2), is 26 cm⁻¹, moving the atoms mostly perpendicular to c, with 84% of its kinetic energy on Y. Under 40 cm⁻¹ the fit can be off by tens of cm⁻¹, and can hide a weak instability. A mode can be low because its atoms are heavy, so these shares needn't show which atom is held most loosely.", "At 600 K its phonons are strongly damped. Heat then also shifts their frequencies, which is left out, and can change the value by a third or more.", "A separate calculation of its harmonic spectrum, by frozen waves, found no imaginary mode at its own wavevectors."]}, "run_times": {"this_property": ["Drawing of randomly displaced supercells: 3 s on 4 vCPUs (Intel Xeon).", "r²SCAN single point, 68 runs: from 8 s (72 atoms, 4 k-points) to 29 s (72 atoms, 2×2×2 k-mesh) on 16 vCPUs, summing to 13 min.", "r²SCAN single point, 14 runs: from 13 s (72 atoms, 2 k-points) to 25 s (90 atoms, 2 k-points) on 4 vCPUs (AMD EPYC), summing to 4.0 min.", "r²SCAN DFPT permittivity and Born charges with their ground state (18 atoms, 50 k-points, further k-points of its own for the field's response): 12 s on 16 vCPUs (AMD EPYC).", "phono3py and FourPhonon, phonon Boltzmann transport with three-phonon scattering and randomly sampled four-phonon processes, after a fit of force constants to given forces (18 atoms, 441 three-phonon q-points): 3.3 min on 16 vCPUs (AMD EPYC).", "Together these used 4.8 vCPU-hours."]}}